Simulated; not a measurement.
{"formula": "Sc4Pt2Cu", "space_group": "R-3m", "property": "relaxed structure and formation energy", "method": {"name": "r²SCAN", "program": "dft", "known_error": "On alloys and other crystals with few anions or none in our tests, it missed measured formation enthalpies by 0.05 eV per atom and volumes by 1.5% on average. Its competing phases and elements may have used any of our builds. Put on one zero, their energies agreed within 0.13 meV per atom in nine of ten, but about one magnetic run in fifty ended in another state."}, "notes": ["A learned potential took the relaxation's first steps, and DFT finished it. No distortion of lower symmetry was looked for, except any that an order of spins or orbitals brings, so the crystal may be unstable against one.", "The values with spin–orbit coupling rest on a further run, with no atom moved. All the others leave it out.", "The hull is built from a list of measured and predicted phases of these elements, in the same method. Most of those were relaxed by a learned potential and then loosely by DFT, which in a few left the potential's cell as it was.", "In our tests the cohesive energies of 22 transition metals missed by 0.4 eV per atom on average, and a compound carries its elements' errors in proportion.", "The states at the Fermi level are averaged over about 0.1 eV.", "A label such as Sc1 counts that element's sites, in the structure's order.", "The formation energy is relative to hcp Sc (ferromagnetic in r²SCAN, unlike the real metal; the moments lower that metal by about 40 meV per Sc atom), fcc Pt and fcc Cu.", "Our list of phases has no other structure of this formula, so none was compared."], "values": {"formation_energy_eV_per_atom": -0.894, "energy_above_hull_meV_per_atom": 35, "cohesive_energy_eV_per_atom": 5.37, "band_gap_eV": 0.0, "states_at_fermi_level_per_eV_per_atom": 0.69, "unenhanced_sommerfeld_coefficient_mJ_per_K2_per_mol_of_atoms": 1.63, "density_g_per_cm3": 7.79, "volume_Å3_per_atom": 19.3, "magnetic_order": "none", "formation_energy_with_spin_orbit_eV_per_atom": -0.897, "band_gap_with_spin_orbit_eV": 0.0, "states_at_fermi_level_with_spin_orbit_per_eV_per_atom": 0.68, "dimensions_of_bonding": 3, "is_polar": false, "nearest_neighbours_Å": {"Sc–Pt": 2.78, "Sc–Cu": 2.82}, "neighbours": {"Sc1": "4 Pt (1 at 2.78 and 3 at 2.83 Å), 1 Cu at 2.82 Å and 6 Sc (3 at 3.19 and 3 at 3.22 Å)", "Sc2": "4 Pt (3 at 2.78 and 1 at 2.80 Å), 3 Cu at 2.83 Å and 6 Sc (3 at 3.22 and 3 at 3.30 Å)", "Pt": "8 Sc (4 at 2.78, 1 at 2.80 and 3 at 2.83 Å) and 3 Cu at 3.21 Å", "Cu": "8 Sc (2 at 2.82 and 6 at 2.83 Å) and 6 Pt at 3.21 Å"}, "lowest_mixture_of_other_formulas": [{"formula": "Sc2PtCu", "space_group": "Fm-3m", "share_of_atoms": 0.571, "formation_energy_eV_per_atom": -0.84, "structure_is_from": "the Materials Project"}, {"formula": "Sc2Pt", "space_group": "Pnma", "share_of_atoms": 0.429, "formation_energy_eV_per_atom": -1.047, "structure_is_from": "the Materials Project"}], "energy_above_that_mixture_meV_per_atom": 35}, "structure": {"cell": {"a": 4.589, "c": 22.218}, "sites": [["Sc", "6c", 0, 0, 0.1269], ["Sc", "6c", 0, 0, 0.3776], ["Pt", "6c", 0, 0, 0.2518], ["Cu", "3a", 0, 0, 0]], "relaxed_in": "r²SCAN", "before_relaxation": {"source": "a calculated one from the Alexandria database", "space_group": "R-3m", "cell": {"a": 4.62, "c": 22.323}, "sites": [["Sc", "6c", 0, 0, 0.127], ["Sc", "6c", 0, 0, 0.3777], ["Pt", "6c", 0, 0, 0.2515], ["Cu", "3a", 0, 0, 0]]}}, "notes_on_the_results": {"notes": ["No lower state came from starting with parallel or opposed spins."]}, "run_times": {"relaxation_and_ground_state": ["The learned potential PET-MAD, first guess at the structure, which DFT may not use (7 atoms): 13 s on 4 vCPUs (AMD EPYC).", "r²SCAN single point, 11 runs: from 7 s (7 atoms, 256 k-points, light settings) to 26 s (14 atoms, 128 k-points, spin-polarised, light settings) on 4 vCPUs (AMD EPYC), summing to 2.6 min.", "r²SCAN relaxation (7 atoms, 256 k-points, 5 steps): 14 s on 4 vCPUs (AMD EPYC).", "r²SCAN relaxation (7 atoms, 864 k-points, 4 steps): 11 s on 16 vCPUs (AMD EPYC).", "r²SCAN single point with band energies (7 atoms, 392 k-points, bands at 168 k-points): 22 s on 4 vCPUs (AMD EPYC).", "r²SCAN single point with density of states (7 atoms, 196 k-points, 1,568-point k-mesh for the density of states): 12 s on 4 vCPUs (AMD EPYC).", "r²SCAN+SOC single point with density of states (7 atoms, 196 k-points, 1,568-point k-mesh for the density of states): 17 s on 16 vCPUs (AMD EPYC).", "Together these used 22 vCPU-minutes."]}}